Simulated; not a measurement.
{"formula": "Ba5Ta4O15", "space_group": "P-3m1", "property": "Seebeck coefficient against doping and temperature", "of": {"carriers": "electrons"}, "method": {"name": "Boltzmann equation at a constant relaxation time, on HSE06's bands with spin–orbit coupling, as our own script fitted them to its levels and r²SCAN's", "program": "The DFT code and BoltzTraP2 26.3.1", "known_error": "In our only tests with gaps over 1 eV in r²SCAN, on three oxides and TiCoSb, whose gaps reach 2.2 eV, it fell short of all 14 measured coefficients, typically by a third. Our checks add no k-points between the lines that a note describes, so a value can occasionally be off by several times what they show, above all where many bands cross near an edge, as in a supercell."}, "notes": ["Each mass is that of one parabolic band with as many electrons and the same conductivity or Seebeck coefficient.", "While one sign of carrier conducts, the coefficient depends on how the relaxation time changes with energy, and not on its length. The second set of values has scattering in proportion to the density of states, which in doped crystals missed measurements by more, nearly always falling short, and sometimes had the wrong sign.", "Doping only moves the Fermi level in the static crystal's bands, which is crude at 10²¹ per cm³. Phonon drag and polarons are left out, and whether the crystal can be so doped or so heated isn't calculated.", "The remaining notes are on the crystal's structure and ground state.", "In a wide-gap oxide of Ti, V, Nb, Ta, Mo or W, the gap in r²SCAN is typically 0 to 15% below the measured edge of absorption, by our tests.", "With spin–orbit coupling a gap in r²SCAN is usually too narrow, so it needn't be nearer the real one than the gap without."], "caution": "Some of these results are doubtful; see the notes after them.", "values": {"net_doping_per_cm3": [1e+18, 1e+19, 1e+20, 1e+21], "seebeck_coefficient_microvolt_per_K": {"300 K": [-528, -331, -147, -59], "600 K": [-634, -437, -248, -110], "900 K": [-705, -508, -314, -150]}, "seebeck_coefficient_with_scattering_by_density_of_states_microvolt_per_K": {"300 K": [-493, -296, -109, -22], "600 K": [-573, -375, -183, -54], "900 K": [-634, -436, -242, -98]}, "seebeck_coefficient_by_axis_microvolt_per_K": {"a": {"300 K": [-528, -331, -147, -59], "600 K": [-634, -437, -248, -110], "900 K": [-706, -508, -314, -150]}, "c": {"300 K": [null, null, null, null], "600 K": [null, null, null, null], "900 K": [null, null, null, null]}}, "conductivity_over_relaxation_time_1e18_per_ohm_m_s": {"300 K": [0.022, 0.22, 2.0, 15], "600 K": [0.018, 0.18, 1.7, 14], "900 K": [0.016, 0.16, 1.6, 14]}, "conductivity_over_relaxation_time_by_axis_1e18_per_ohm_m_s": {"a": {"300 K": [0.033, 0.33, 2.9, 22], "600 K": [0.027, 0.27, 2.5, 22], "900 K": [0.024, 0.24, 2.3, 21]}, "c": {"300 K": [null, null, null, null], "600 K": [null, null, null, null], "900 K": [null, null, null, null]}}, "fermi_level_above_the_conduction_band_bottom_eV": {"300 K": [-0.1, -0.04, 0.03, 0.2], "600 K": [-0.26, -0.14, -0.01, 0.18], "900 K": [-0.44, -0.26, -0.08, 0.16]}, "conductivity_mass_in_electron_masses": {"300 K": [1.3, 1.3, 1.4, 1.9], "600 K": [1.6, 1.6, 1.7, 2.0], "900 K": [1.8, 1.8, 1.8, 2.0]}, "seebeck_mass_in_electron_masses": {"300 K": [1.3, 1.3, 1.3, 2.0], "600 K": [1.5, 1.5, 1.6, 2.0], "900 K": [1.7, 1.7, 1.8, 2.0]}, "highest_power_factor_over_relaxation_time_1e10_W_per_m_K2_s": {"300 K": 5.2, "600 K": 18, "900 K": 31}, "doping_at_that_power_factor_per_cm3": {"300 K": 8e+20, "600 K": 1e+21, "900 K": 1e+21}, "seebeck_coefficient_at_that_power_factor_microvolt_per_K": {"300 K": -67, "600 K": -110, "900 K": -150}, "with_a_coefficient_of_at_least_100_microvolt_per_K": {"highest_power_factor_over_relaxation_time_1e10_W_per_m_K2_s": {"300 K": 4.2}, "doping_at_that_power_factor_per_cm3": {"300 K": 9e+19}, "seebeck_coefficient_at_that_power_factor_microvolt_per_K": {"300 K": -158}}, "gap_of_these_bands_eV": 4.46}, "structure": {"cell": {"a": 5.8, "c": 11.85}, "sites": [["Ba", "1a", 0, 0, 0], ["Ba", "2d", "1/3", "2/3", 0.2114], ["Ba", "2d", "1/3", "2/3", 0.5681], ["Ta", "2c", 0, 0, 0.3137], ["Ta", "2d", "1/3", "2/3", 0.8962], ["O", "3e", 0.5, 0, 0], ["O", "6i", 0.1633, 0.8367, 0.3859], ["O", "6i", 0.1689, 0.8311, 0.8093]], "relaxed_in": "r²SCAN", "starting_structure": "a measured one from the Crystallography Open Database"}, "ground_state": {"method": "r²SCAN", "program": "dft", "energy_above_hull_meV_per_atom": 0, "magnetic_order": "none"}, "notes_on_the_results": {"notes": ["The bands are r²SCAN's, corrected by a fit to HSE06's own levels at 36 k-points. Near the edges the fit misses a point that is left out of it by about 4 meV, on average.", "The bands have a gap of 4.46 eV, against a gap of 3.51 eV in r²SCAN with spin–orbit coupling.", "Within 0.3 eV of their bottom, the conduction bands have minima at Γ (one valley) and at A (one valley, 0.12 eV higher). Valleys with a barrier of under 15 meV between them count as one. Where two bands cross, the interpolation can make the crossing look like a valley.", "The sums count the calculated bands' states within 1.2 eV of the band edges, with BoltzTraP2's limit on the Fermi function's argument (fd._FD_XMAX) set to 60. For the second set, our script finds the mean squared velocity at each energy in bins of 0.005 meV, on up to eight randomly shifted k-meshes.", "BoltzTraP2 interpolated the bands from 116 k-points that symmetry leaves distinct, and misses further points near the edges by about 2 meV. The crystal's lattice planes lie up to 11.9 Å apart, so each k-point near a band edge was put on a line of 16 across the zone, at right angles to those planes. As a check, the sums were repeated with lines of half as many, and with a Fourier series that is smoother from one line to the next, each time with other random shifts. That changes the given tables of Seebeck coefficients and conductivities by 3% or less, with a coefficient's size taken as at least 86 μV/K and at most 500. The values along an axis are null wherever it conducts under 2% as well as the best, since the fit's errors of a few meV can exceed the bands' own dispersion along it.", "The values without an axis are for grains of all orientations side by side. It can conduct under 5% as well along c as it does at best, so the coefficient there is of little use.", "The highest power factor is sought among the dopings of 10¹⁷ to 10²¹ per cm³ that give the coefficient the carriers' own sign, and leave the Fermi level within 0.5 eV of the gap. At 600 and 900 K it is still rising at one of those limits. At 300 K its coefficient is under 100 μV/K in size, so the carriers' own conduction of heat would leave a poor thermoelectric."]}, "run_times": {"this_property": ["r²SCAN+SOC single point with band energies, 5 runs (24 atoms, 36 k-points): from 14 s (bands at 6 k-points) to 2.6 min (bands at 42 k-points) on 16 vCPUs, summing to 4.5 min.", "Gaussian-process model of a hybrid's correction to the bands, 3 runs: 1 to 2 s each on 4 vCPUs (AMD EPYC), summing to 5 s.", "HSE06+SOC single point with band energies, 5 runs (24 atoms, 18 k-points, bands at 6 k-points, light settings): 91 s to 1.8 min each on 32 vCPUs (AMD EPYC), summing to 8.4 min.", "BoltzTraP2, band interpolation and Boltzmann transport, 3 runs (24 atoms, 18 bands): from 19 s to 24 s (both of those: 116 irreducible k-points) on 4 vCPUs (AMD EPYC), summing to 65 s.", "BoltzTraP2, band interpolation and search for valleys (24 atoms, 18 bands, 38 irreducible k-points): 2 s on 4 vCPUs (AMD EPYC).", "Together these used 5.8 vCPU-hours."]}}